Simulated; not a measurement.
{"formula": "C11H11ClNO5Re", "space_group": "Pc", "property": "relaxed structure and formation energy", "method": {"name": "r²SCAN+rVV10", "program": "dft", "known_error": "On molecular and organic crystals with hydrogen in our tests, none with a Hubbard U, it put 14 formation energies 0.1 eV per atom below their measured enthalpies, and made volumes 5% too small, on average. Its competing phases and elements may have used any of our builds. Put on one zero, their energies agreed within 0.13 meV per atom in nine of ten, but about one magnetic run in fifty ended in another state."}, "notes": ["The values with spin–orbit coupling rest on a further run, with no atom moved. All the others leave it out.", "The hull is built from a list of measured and predicted phases of these elements, in the same method. Most of those were relaxed by a learned potential and then loosely by DFT, which in a few left the potential's cell as it was.", "In our tests the cohesive energies of 22 transition metals missed by 0.4 eV per atom on average, and a compound carries its elements' errors in proportion.", "The formation energy leaves out zero-point energy, which matters with so much hydrogen.", "The cohesive energy is relative to free atoms, and not to free molecules.", "An organic compound can lie far above the hull and still keep, since its bonds change only over high barriers.", "The groups are judged by their atoms' distances, and leave out bonds to metals.", "A label such as H1 counts that element's sites, in the structure's order.", "The formation energy is relative to N₂ molecules, H₂ molecules, hcp Re, graphite, O₂ molecules and Cl₂ molecules.", "Our list of phases has no other structure of this formula, so none was compared.", "In a crystal of molecules, the gap in r²SCAN+rVV10 was typically 35 to 45% narrower than by G₀W₀ in our tests."], "structure": {"cell": {"a": 6.563, "b": 8.203, "c": 12.267, "beta": 104.3}, "sites": [["N", "2a", -0.0001, 0.1936, -0.0023], ["H", "2a", 0.0372, 0.4174, 0.4208], ["H", "2a", 0.1035, 0.4709, 0.1627], ["H", "2a", 0.2894, 0.3112, 0.3387], ["H", "2a", 0.4103, 0.4196, 0.9563], ["H", "2a", 0.4774, 0.434, 0.2912], ["H", "2a", 0.5268, 0.2224, 0.3183], ["H", "2a", 0.5798, 0.4207, 0.5247], ["H", "2a", 0.5955, 0.3803, 0.0859], ["H", "2a", 0.684, 0.1855, 0.7372], ["H", "2a", 0.7981, 0.4793, 0.7448], ["H", "2a", 0.8228, 0.011, 0.9034], ["Re", "2a", 0.1389, 0.0372, 0.1397], ["C", "2a", 0.0585, 0.3509, 0.0029], ["C", "2a", 0.1992, 0.4129, 0.1119], ["C", "2a", 0.2647, 0.081, 0.7736], ["C", "2a", 0.345, 0.0487, 0.5706], ["C", "2a", 0.406, 0.3139, 0.289], ["C", "2a", 0.491, 0.4723, 0.0371], ["C", "2a", 0.7888, 0.2367, 0.8115], ["C", "2a", 0.8521, 0.3984, 0.8159], ["C", "2a", 0.8653, 0.1383, 0.904], ["C", "2a", 0.9822, 0.1525, 0.5936], ["C", "2a", 0.9874, 0.4566, 0.9135], ["O", "2a", 0.3048, 0.2741, 0.1735], ["O", "2a", 0.3376, 0.1572, 0.853], ["O", "2a", 0.3424, 0.471, 0.5977], ["O", "2a", 0.4704, 0.1047, 0.5298], ["O", "2a", 0.8896, 0.2719, 0.5643], ["Cl", "2a", 0.8862, 0.1799, 0.2279]], "relaxed_in": "r²SCAN+rVV10", "before_relaxation": {"source": "a measured one from the Crystallography Open Database", "space_group": "Pc", "cell": {"a": 6.713, "b": 8.269, "c": 12.497, "beta": 104.42}, "sites": [["N", "2a", 0, 0.1947, 0], ["H", "2a", 0.042, 0.433, 0.4227], ["H", "2a", 0.118, 0.461, 0.1615], ["H", "2a", 0.299, 0.3, 0.3317], ["H", "2a", 0.417, 0.413, 0.9697], ["H", "2a", 0.455, 0.418, 0.2917], ["H", "2a", 0.512, 0.231, 0.3147], ["H", "2a", 0.574, 0.447, 0.5247], ["H", "2a", 0.581, 0.382, 0.0847], ["H", "2a", 0.696, 0.199, 0.7529], ["H", "2a", 0.807, 0.473, 0.7615], ["H", "2a", 0.836, 0.031, 0.8989], ["Re", "2a", 0.1324, 0.0376, 0.1383], ["C", "2a", 0.057, 0.35, 0.0061], ["C", "2a", 0.203, 0.409, 0.1153], ["C", "2a", 0.258, 0.085, 0.7717], ["C", "2a", 0.331, 0.053, 0.5684], ["C", "2a", 0.399, 0.308, 0.2866], ["C", "2a", 0.491, 0.463, 0.0393], ["C", "2a", 0.792, 0.24, 0.8164], ["C", "2a", 0.857, 0.402, 0.8222], ["C", "2a", 0.872, 0.142, 0.9046], ["C", "2a", 0.98, 0.147, 0.5889], ["C", "2a", 0.993, 0.459, 0.9176], ["O", "2a", 0.299, 0.2697, 0.1712], ["O", "2a", 0.33, 0.1592, 0.8463], ["O", "2a", 0.344, 0.4797, 0.5984], ["O", "2a", 0.455, 0.11, 0.5269], ["O", "2a", 0.876, 0.2675, 0.564], ["Cl", "2a", 0.8892, 0.1781, 0.2266]]}}, "values": {"formation_energy_eV_per_atom": -0.394, "energy_above_hull_meV_per_atom": 249, "cohesive_energy_eV_per_atom": 5.02, "band_gap_eV": 2.99, "gap_is_direct": false, "least_direct_gap_eV": 3.03, "density_g_per_cm3": 2.38, "volume_Å3_per_atom": 10.67, "magnetic_order": "none", "formation_energy_with_spin_orbit_eV_per_atom": -0.39, "band_gap_with_spin_orbit_eV": 2.9, "least_direct_gap_with_spin_orbit_eV": 2.93, "covalent_groups_of_non_metals_per_formula_unit": {"C8H11NO2": 1, "CO": 3}, "dimensions_of_bonding": 0, "is_polar": true, "nearest_neighbours_Å": {"H–C": 1.08, "C–O": 1.16, "N–C": 1.34, "Re–C": 1.87, "Re–Cl": 2.49}, "neighbours": {"N": "2 C at 1.34 Å (119° apart) and 1 Re at 2.17 Å", "H1, H2, H3, H4, H5, H6, H7, H8, H9, H10 and H11": "1 C at 1.08 to 1.10 Å", "Re": "3 C (1 at 1.87, 1 at 1.90 and 1 at 1.91 Å), 1 N at 2.17 Å, 1 O at 2.22 Å and 1 Cl at 2.49 Å [ReC₃NOCl octahedron, uneven bonds, angles 74 to 101°]", "C1": "1 N at 1.34 Å and 2 C at 1.39 and 1.51 Å", "C2": "1 H at 1.10 Å, 2 O at 1.38 and 1.45 Å and 1 C at 1.51 Å", "C3, C4 and C10": "1 O at 1.16 Å and 1 Re at 1.87 to 1.91 Å (O–C–Re 178°)", "C5 and C6": "3 H at 1.09 Å and 1 O at 1.44 to 1.45 Å", "C7, C8 and C11": "1 H at 1.08 Å and 2 C at 1.38 to 1.39 Å (C–C–C 119°)", "C9": "1 H at 1.08 Å, 1 N at 1.34 Å and 1 C at 1.38 Å (N–C–C 122°)", "O1": "2 C at 1.45 Å (112° apart) and 1 Re at 2.22 Å", "O2, O4 and O5": "1 C at 1.16 Å", "O3": "2 C at 1.38 and 1.44 Å (114° apart)", "Cl": "1 Re at 2.49 Å"}, "lowest_mixture_of_other_formulas": [{"formula": "C", "share_of_atoms": 0.362}, {"formula": "H2O", "space_group": "R-3", "share_of_atoms": 0.35, "formation_energy_eV_per_atom": -1.067, "structure_is_from": "the Materials Project"}, {"formula": "NH4Cl", "space_group": "P-43m", "share_of_atoms": 0.2, "formation_energy_eV_per_atom": -0.706, "structure_is_from": "the Materials Project"}, {"formula": "ReO2", "space_group": "Pbcn", "share_of_atoms": 0.075, "formation_energy_eV_per_atom": -1.69, "structure_is_from": "the Materials Project"}, {"formula": "Re2C", "space_group": "P6_3/mmc", "share_of_atoms": 0.013, "formation_energy_eV_per_atom": -0.104, "structure_is_from": "the Materials Project"}], "energy_above_that_mixture_meV_per_atom": 249}, "measured": ["Measured at 150 K: a = 6.713 Å, b = 8.269 Å, c = 12.497 Å and β = 104.42° (Creber et al., Journal of the Chemical Society, Dalton Transactions, 2000; COD 7010088). The relaxed volume is 4.8% smaller. In the measured cell, the relaxed fractional coordinates put every atom but H within 0.10 Å of its measured place, and every H within 0.23 Å. A measured place of H is often rough, above all where it was found with X-rays, which hardly see H and put it too near the atom that it is bonded to. One C atom's nearest O in the measured crystal lies at 1.12 Å, and in the relaxed one those two lie 1.16 Å apart. Either the calculation or the measurement may be at fault, since published coordinates are often much less sure than the cell."], "notes_on_the_results": {"notes": ["DFT reaches this structure both by itself and after a learned potential has taken the relaxation's first steps. No distortion of lower symmetry was looked for, except any that an order of spins or orbitals brings, so the crystal may be unstable against one.", "The strongest bonds, judged by their lengths, form separate ReC₁₁O₅NH₁₁Cl groups, and the shortest contact between those is H–H at 2.31 Å. Between atoms other than H it is O–O at 3.01 Å.", "No moments survive from a start with parallel spins.", "The band gap is indirect, from the zone-boundary point k = (0, 0.5, 0) to the zone-boundary point k = (0.5, 0.5, 0). The least direct gap lies at the zone-boundary point k = (0.5, 0.5, 0). Here k is in the reciprocal axes of the conventional cell."]}, "run_times": {"relaxation_and_ground_state": ["The learned potential PET-MAD, first guess at the structure, which DFT may not use (60 atoms): 39 s on 4 vCPUs (AMD EPYC).", "r²SCAN+rVV10 single point, 3 runs (60 atoms): from 14 s (12 k-points) to 43 s (16 k-points, spin-polarised) on 16 vCPUs (Intel Xeon), summing to 89 s.", "r²SCAN+rVV10 relaxation, 4 runs (60 atoms): from 16 s (72 k-points, 2 steps) to 83 s (16 k-points, 13 steps) on 16 vCPUs, summing to 2.7 min.", "r²SCAN+rVV10 single point with band energies, 3 runs (60 atoms, 16 k-points): from 30 s (bands at 11 k-points) to 59 s (bands at 69 k-points) on 16 vCPUs (Intel Xeon), summing to 2.4 min.", "r²SCAN+rVV10+SOC single point with band energies (60 atoms, 12 k-points, bands at 14 k-points): 50 s on 16 vCPUs (Intel Xeon).", "Together these used 2.0 vCPU-hours."]}}